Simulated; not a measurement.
{"formula": "KDy(SO4)2·H2O", "space_group": "P2_1/c", "property": "effective masses", "method": {"name": "r²SCAN without spin–orbit coupling or phonons, as the bare bands' conductivity masses, averaged over each edge's carriers at 300 K", "program": "Our DFT code and BoltzTraP2 26.3.1"}, "notes": ["A carrier's mass is the harmonic mean over directions.", "The distance to the next band is the least at one k-point, among the states within 0.1 eV of the edge.", "A density-of-states mass gives the effective density of states at 300 K, and can lie under the conductivity mass where a band isn't parabolic.", "Real 4f levels, which are left out, can lie within the gap, and then take the place of a band edge.", "The remaining notes are on the crystal's structure and ground state.", "Dy is calculated as trivalent, with its 4f electrons held in the core, so their moment and levels are left out. Its PAW file is pslibrary's, regenerated with an added f projector that was set by agreement with VASP.", "The gap in r²SCAN is usually too narrow, but the 4f levels that are left out, above all Pr's and Tb's, can really lie inside a wide gap, and make the real one narrower still."], "caution": "Some of these results are doubtful; see the notes after them.", "structure": {"cell": {"a": 10.093, "b": 8.211, "c": 10.28, "beta": 119.11}, "sites": [["K", "4e", 0.2073, 0.1669, 0.1848], ["Dy", "4e", 0.2543, 0.6413, 0.0403], ["H", "4e", 0.4397, 0.5563, 0.6394], ["H", "4e", 0.3207, 0.5165, 0.4785], ["S", "4e", 0.0529, 0.6347, 0.183], ["S", "4e", 0.4932, 0.2064, 0.5958], ["O", "4e", 0.0619, 0.7594, 0.0821], ["O", "4e", 0.0841, 0.7083, 0.3255], ["O", "4e", 0.1014, 0.0641, 0.3854], ["O", "4e", 0.166, 0.5091, 0.2017], ["O", "4e", 0.3358, 0.5809, 0.564], ["O", "4e", 0.3769, 0.6182, 0.902], ["O", "4e", 0.4002, 0.0918, 0.6291], ["O", "4e", 0.4022, 0.2109, 0.9544], ["O", "4e", 0.445, 0.6738, 0.2801]], "relaxed_in": "r²SCAN", "starting_structure": "a calculated one from the Materials Project"}, "values": {"electron_mass_mₑ": 0.65, "electron_masses_by_direction_mₑ": {"at 6° from c": 0.63, "along b": 0.64, "at 6° from the normal to the bc plane": 0.67}, "electron_density_of_states_mass_mₑ": 0.61, "effective_density_of_conduction_states_at_300_K_per_cm3": 1.2e+19, "conduction_bottom_at": "Γ", "distance_to_the_next_conduction_band_eV": 0.04, "hole_mass_mₑ": 28, "hole_masses_by_direction_mₑ": {"along b": 24, "at 4° from [101]": 24, "at 6° from [10−1]": 44}, "hole_density_of_states_mass_mₑ": 17, "effective_density_of_valence_states_at_300_K_per_cm3": 1.8e+21, "valence_top_at": "Γ", "distance_to_the_next_valence_band_eV": 0.0}, "ground_state": {"method": "r²SCAN", "program": "our DFT code", "energy_above_hull_meV_per_atom": 0, "magnetic_order_without_4f_moments": "none"}, "notes_on_the_results": {"notes": ["The remaining notes are on the crystal's structure and ground state.", "The crystal's relaxation moved far from the starting structure.", "Learned potentials relaxed some other structures of this formula and put them higher, and DFT didn't calculate them, so one may still be lower."], "on_the_method": {"known_error": "We have no test on bands as narrow as its holes', whose masses depend strongly on the functional, and whose real carriers often hop as small polarons."}}, "run_times": {"this_property": ["Our DFT code, r²SCAN single point with band energies, 6 runs (60 atoms, 16 k-points): from 13 s (bands at 1 k-point) to 1.9 min (bands at 320 k-points) on 16 vCPUs, summing to 7.2 min.", "BoltzTraP2, band interpolation and Boltzmann transport (60 atoms, 21 bands, 346 irreducible k-points): 6 s on 4 vCPUs (AMD EPYC).", "Together these used 1.9 vCPU-hours."]}}